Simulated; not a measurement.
{"formula": "RbSm3F10", "space_group": "Fm-3m", "property": "dielectric response", "method": {"name": "r²SCAN perturbation theory, at 0 K", "program": "our DFT code", "known_error": "In our tests against measurements, in r²SCAN, electronic permittivities of main-group and closed-shell compounds were typically 4% too high (65 crystals), and static ones under 20 were 4% off (85, mostly measured at room temperature), but no tested crystal had 4f in the core without being an oxide."}, "notes": ["The indices and the reflectance, at normal incidence, hold well below the gap and above the vibrations, and the polarisability is by Clausius and Mossotti's relation.", "Tensors have x along a and y in the plane of a and b, and a Born tensor is that of the atom at its site's listed position, with a row for each direction of the field. An element's sites are numbered in the structure's order.", "The listed frequencies are harmonic, at Γ and transverse, with each degenerate set given once. Stability away from Γ wasn't calculated.", "The remaining notes are on the crystal's structure and ground state.", "Sm is calculated as trivalent, with its 4f electrons held in the core, so their moment and levels are left out. Its PAW file is pslibrary's, regenerated with an added f projector that was set by agreement with VASP.", "Sm's empty 4f level may really lie below the conduction band, and narrow the gap.", "The gap in r²SCAN is usually too narrow, unless a real 4f level lies inside it."], "structure": {"cell": {"a": 11.871}, "sites": [["Rb", "8c", 0.25, 0.25, 0.25], ["Sm", "24e", 0.2604, 0, 0], ["F", "32f", 0.3892, 0.3892, 0.3892], ["F", "48h", 0, 0.1659, 0.1659]], "relaxed_in": "r²SCAN", "starting_structure": "a measured one from the Crystallography Open Database"}, "values": {"static_permittivity": 8.51, "electronic_permittivity": 2.39, "ionic_permittivity": 6.11, "refractive_index": 1.55, "principal_refractive_indices": [1.548, 1.548, 1.548], "birefringence": 0.0, "reflectance_below_the_gap": 0.046, "electronic_polarisability_Å3_per_formula_unit": 15.8, "static_permittivity_tensor": [[8.51, 0, 0], [0, 8.51, 0], [0, 0, 8.51]], "electronic_permittivity_tensor": [[2.39, 0, 0], [0, 2.39, 0], [0, 0, 2.39]], "born_charges_e": [{"site": "Rb", "mean": 1.26}, {"site": "Sm", "mean": 3.82, "tensor": [[3.9, 0, 0], [0, 3.77, 0], [0, 0, 3.77]]}, {"site": "F1", "mean": -1.29, "tensor": [[-1.29, 0.18, 0.18], [0.18, -1.29, 0.18], [0.18, 0.18, -1.29]]}, {"site": "F2", "mean": -1.26, "tensor": [[-0.79, 0, 0], [0, -1.49, 0.67], [0, 0.67, -1.49]]}], "infrared_active_frequencies_cm-1": [74, 146, 212, 230, 250, 329, 482], "permittivity_that_each_adds": [1.14, 2.02, 0.08, 0.09, 1.8, 0.75, 0.24], "other_optical_frequencies_cm-1": [53, 67, 96, 107, 129, 131, 137, 166, 173, 181, 216, 218, 247, 252, 258, 273, 285, 291, 329, 337, 343, 356, 368, 389, 392, 491], "highest_polar_longitudinal_frequency_cm-1": 529}, "ground_state": {"method": "r²SCAN", "program": "our DFT code", "energy_above_hull_meV_per_atom": 0, "magnetic_order_without_4f_moments": "none"}, "notes_on_the_results": {"notes": ["Of the 6.11 that the ions add to the mean permittivity, 2.02 comes from the vibration at 146 cm⁻¹ (kinetic energy 57% F and 43% Sm), 1.80 from that at 250 cm⁻¹ (64% F and 36% Sm) and 1.14 from that at 74 cm⁻¹ (85% Rb). The polar vibrations' mean frequency, weighted by what each adds and taken over inverse squares, is 133 cm⁻¹.", "The lowest optical vibration's kinetic energy is 69% Sm and 31% F, and the highest one's 100% F.", "The structure's symmetry forbids piezoelectricity."]}, "run_times": {"this_property": ["Our DFT code, r²SCAN DFPT Γ-point phonons, permittivity and Born charges with their ground state (28 atoms, 3×3×3 k-mesh): 3.0 min on 16 vCPUs (AMD EPYC)."]}}